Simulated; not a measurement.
{"formula": "Pt8Ge", "space_group": "I4/mmm", "property": "plasma frequency and Fermi velocity", "method": {"name": "r²SCAN", "program": "The DFT code and BoltzTraP2 26.3.1", "known_error": "In our tests on 28 metals, its plasma frequencies missed the measured ones by 13% in the median and were mostly too high, most of all in the magnets Fe and FeSn, at 1.7 and 2.6 times the measured."}, "notes": ["BoltzTraP2 interpolated the bands from 997 irreducible k-points. The sums over the Fermi surface are at 300 K, without spin–orbit coupling. The plasma frequency is Drude's, unscreened. All electrons are taken to have one mean free path λ, which isn't calculated. Correlations that make electrons heavier are left out."], "structure": {"cell": {"a": 8.323, "c": 3.95}, "sites": [["Pt", "8h", 0.3364, 0.3364, 0], ["Pt", "8i", 0.3301, 0, 0], ["Ge", "2a", 0, 0, 0]], "relaxed_in": "r²SCAN", "starting_structure": "a calculated one from the Alexandria database"}, "values": {"plasma_frequency_eV": 5.57, "rms_fermi_velocity_1e5_m_per_s": 4.02, "resistivity_times_mean_free_path_1e-16_ohm_m2": 7.22, "lowest_plasma_frequency_eV": 5.46, "highest_plasma_frequency_eV": 5.77, "resistivity_times_mean_free_path_along_best_axis_1e-16_ohm_m2": 6.7, "resistivity_times_mean_free_path_along_worst_axis_1e-16_ohm_m2": 7.51}, "ground_state": {"method": "r²SCAN", "program": "dft", "energy_above_hull_meV_per_atom": 52, "magnetic_order": "none"}, "notes_on_the_results": {"notes": ["The plasma frequency is 5.46 eV in the ab plane and 5.77 along c, with a root mean square of 5.57. On their own k-mesh, these sums have 1.12 states per eV and atom at the Fermi level.", "The resistivity times λ is 7.51 × 10⁻¹⁶ Ω m² in the ab plane and 6.70 along c, with a harmonic mean of 7.22."]}, "run_times": {"this_property": ["r²SCAN single point with band energies (9 atoms, 320 k-points, bands at 78 k-points): 17 s on 4 vCPUs (AMD EPYC).", "r²SCAN single point with band energies, 6 runs (9 atoms, 320 k-points): from 8 s (bands at 159 k-points) to 28 s (bands at 997 k-points) on 16 vCPUs (AMD EPYC), summing to 89 s.", "BoltzTraP2, band interpolation and Boltzmann transport, 4 runs (9 atoms, 8 bands): from 9 s (78 irreducible k-points) to 13 s (997 irreducible k-points) on 4 vCPUs (AMD EPYC), summing to 44 s.", "Together these used 28 vCPU-minutes."]}}